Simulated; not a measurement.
{"formula": "CoFeAlS4", "space_group": "P4_122", "property": "electric field gradients and quadrupole couplings", "method": {"name": "r²SCAN", "program": "dft", "known_error": "In our tests on 74 crystals, none a known magnet or with a U, 83 quadrupole couplings lay typically 10% from the measured ones, but small ones can be far off, and in four salts with nearly degenerate d orbitals Fe's Mössbauer splittings were mostly 1.6 to 3 times too large."}, "notes": ["The gradients are for atoms at rest. Vzz is the tensor's principal value of largest size. A coupling is the size of eQVzz/h, for the isotope's tabulated quadrupole moment Q (Stone, IAEA, INDC(NDS)-0833, 2021). A site's number counts its element's sites in the structure's order.", "The remaining notes are on the crystal's structure and ground state.", "r²SCAN's large moments can open a gap in a chalcogenide or pnictide of Fe, Co or Ni that is really a metal, as FeSe is, though a real gap may also be over twice as wide.", "r²SCAN can choose the wrong magnetic order, or give one to a crystal that really has none."], "caution": "Some of these results are doubtful; see the notes after them.", "values": {"sites": {"Co": {"Vzz_1e21_V_per_m2": 1.63, "asymmetry": 0.88, "isotope": "59Co", "quadrupole_coupling_size_MHz": 16.5, "highest_NQR_line_MHz": 3.25}, "Fe": {"Vzz_1e21_V_per_m2": 13.1, "asymmetry": 0.49}, "Al": {"Vzz_1e21_V_per_m2": -0.54, "asymmetry": 0.67, "isotope": "27Al", "quadrupole_coupling_size_MHz": 1.92, "highest_NQR_line_MHz": 0.536}, "S1": {"Vzz_1e21_V_per_m2": -4.47, "asymmetry": 0.27, "isotope": "33S", "quadrupole_coupling_size_MHz": 7.51, "highest_NQR_line_MHz": 3.8}, "S2": {"Vzz_1e21_V_per_m2": 3.12, "asymmetry": 0.52, "isotope": "33S", "quadrupole_coupling_size_MHz": 5.24, "highest_NQR_line_MHz": 2.73}}}, "structure": {"cell": {"a": 6.932, "c": 9.69}, "sites": [["Co", "4a", 0, 0.244, 0], ["Fe", "4c", 0.2494, 0.2494, 0.375], ["Al", "4b", 0.5, 0.2419, 0], ["S", "8d", 0.0182, 0.2363, 0.7643], ["S", "8d", 0.2403, 0.4728, 0.996]], "relaxed_in": "r²SCAN", "starting_structure": "a calculated one from the Open Quantum Materials Database"}, "ground_state": {"method": "r²SCAN", "program": "dft", "energy_above_hull_meV_per_atom": 15, "magnetic_order": "antiferromagnetic"}, "notes_on_the_results": {"notes": ["By Löwdin's projections, Al's p orbital along the axis of Vzz holds 0.58 electrons, and the two across it 0.57 each on average. These counts move charge from anions to cations, so they compare only between sites with like neighbours, and to about 0.03 electron. In our tests an imbalance of under 0.2 electron followed the gradient poorly.", "The gradients are those of the magnetic state, whose order, uneven filling of the orbitals or slight distortion can give a site a gradient or an asymmetry that the structure's symmetry forbids. Where it makes a site's atoms differ, the largest is given. Vzz runs from +2.97 to +3.12 at S2. An NQR line leaves out the hyperfine field of that order, which would split it.", "Where the asymmetry is near 1, Vzz's sign and axis say little."]}, "run_times": {"this_property": ["r²SCAN single point with electric field gradients (56 atoms, 96 k-points, spin-polarised): 8.6 min on 16 vCPUs (AMD EPYC).", "r²SCAN single point (56 atoms, 96 k-points, spin-polarised): 8.6 min on 16 vCPUs (AMD EPYC).", "Together these used 4.6 vCPU-hours."]}}